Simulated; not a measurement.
{"formula": "CaCu9Ge4", "space_group": "I4/mcm", "property": "electric field gradients and quadrupole couplings", "method": {"name": "r²SCAN", "program": "dft", "known_error": "In our tests on 74 crystals, 83 quadrupole couplings of various elements lay typically 10% from the measured ones, and within 25% four times in five, though small ones can be far off."}, "notes": ["The gradients are for atoms at rest. Vzz is the tensor's principal value of largest size. A coupling is the size of eQVzz/h, for the isotope's tabulated quadrupole moment Q (Stone, IAEA, INDC(NDS)-0833, 2021). A site's number counts its element's sites in the structure's order."], "caution": "Some of these results are doubtful; see the notes after them.", "structure": {"cell": {"a": 8.178, "c": 11.796}, "sites": [["Ca", "4a", 0, 0, 0.25], ["Cu", "4d", 0, 0.5, 0], ["Cu", "16k", 0.0626, 0.2024, 0], ["Cu", "16l", 0.118, 0.618, 0.3211], ["Ge", "16l", 0.1792, 0.6792, 0.1218]], "relaxed_in": "r²SCAN", "starting_structure": "a calculated one from the Alexandria database"}, "values": {"sites": {"Ca": {"Vzz_1e21_V_per_m2": -0.43, "asymmetry": 0.0, "isotope": "43Ca", "quadrupole_coupling_size_MHz": 0.421, "highest_NQR_line_MHz": 0.09}, "Cu1": {"Vzz_1e21_V_per_m2": -3.7, "asymmetry": 0.48, "Vzz_axis": "at right angles to c", "isotope": "63Cu", "quadrupole_coupling_size_MHz": 19.7, "highest_NQR_line_MHz": 10.2}, "Cu2": {"Vzz_1e21_V_per_m2": -3.21, "asymmetry": 0.22, "Vzz_axis": "at right angles to c", "isotope": "63Cu", "quadrupole_coupling_size_MHz": 17.1, "highest_NQR_line_MHz": 8.6}, "Cu3": {"Vzz_1e21_V_per_m2": -1.84, "asymmetry": 0.66, "Vzz_axis": "at 41° to its shortest bond (to Ge)", "isotope": "63Cu", "quadrupole_coupling_size_MHz": 9.78, "highest_NQR_line_MHz": 5.23}, "Ge": {"Vzz_1e21_V_per_m2": -6.18, "asymmetry": 0.89, "isotope": "73Ge", "quadrupole_coupling_size_MHz": 29.3, "highest_NQR_line_MHz": 4.55}}}, "ground_state": {"method": "r²SCAN", "program": "dft", "energy_above_hull_meV_per_atom": 0, "magnetic_order": "none"}, "notes_on_the_results": {"notes": ["By Löwdin's projections, Cu1's d orbitals hold 9.75 electrons, and dxy + dx²−y² − (dxz + dyz)/2 − dz² is −0.06, with z along the axis of Vzz; Cu2's d orbitals hold 9.74 electrons, and dxy + dx²−y² − (dxz + dyz)/2 − dz² is −0.06, with z along the axis of Vzz; Cu3's d orbitals hold 9.74 electrons, and dxy + dx²−y² − (dxz + dyz)/2 − dz² is +0.01, with z along the axis of Vzz. These counts move charge from anions to cations, so they compare only between sites with like neighbours, and to about 0.03 electron. A positive imbalance makes Vzz more positive, but uneven p orbitals, which aren't counted, often outweigh it.", "At Ca and Ge, a coarser mesh of k-points may change the gradient by up to a quarter, or by 0.04 × 10²¹ V/m² where it is small.", "Where the asymmetry is near 1, Vzz's sign and axis say little."]}, "run_times": {"this_property": ["r²SCAN single point with electric field gradients (28 atoms, 245 k-points): 27 s on 16 vCPUs (Intel Xeon).", "r²SCAN single point with electric field gradients (28 atoms, 5×5×5 k-mesh): 82 s on 4 vCPUs (Intel Xeon).", "r²SCAN single point (28 atoms, 6×6×6 k-mesh): 41 s on 16 vCPUs (Intel Xeon).", "Together these used 24 vCPU-minutes."]}}